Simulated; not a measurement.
{"formula": "NiCr11S16", "space_group": "C2/m", "property": "band gap", "method": {"name": "HSE06, without phonons or spin–orbit coupling", "program": "The DFT code, with its own PAW data", "known_error": "In our tests on 44 magnetic insulators of 3d metals, HSE06 missed the measured gap, mostly an edge of absorption, by 0.7 eV on average, and was usually too wide."}, "notes": ["HSE06 can open a false gap in a magnetic chalcogenide, pnictide or intermetallic compound of V, Cr, Fe, Co or Ni that is really a metal, or make a real gap far too wide: in one of our tests three times the measured one.", "The remaining notes are on the crystal's structure and ground state.", "Without a U, r²SCAN can turn an insulating sulfide or selenide with moments into a metal, as r²SCAN did GaV₄S₈ in our tests, though most such metals had no gap in HSE06 either.", "r²SCAN can give a metal moments that are too large, or that the real one lacks, and can choose the wrong order.", "r²SCAN's large moments on Cr made several metals' volumes over 5% too large in our tests."], "caution": "The crystal's structure or ground state is in some doubt; see the notes after the results.", "structure": {"cell": {"a": 12.645, "b": 3.467, "c": 21.321, "beta": 95.23}, "sites": [["Ni", "2a", 0, 0, 0], ["Cr", "2d", 0, 0.5, 0.5], ["Cr", "4i", 0.0632, 0, 0.3183], ["Cr", "4i", 0.1902, 0, 0.9318], ["Cr", "4i", 0.2523, 0, 0.2483], ["Cr", "4i", 0.3063, 0, 0.5722], ["Cr", "4i", 0.4406, 0, 0.1777], ["S", "4i", -0.0099, 0, 0.1111], ["S", "4i", 0.1052, 0, 0.7469], ["S", "4i", 0.1405, 0, 0.5036], ["S", "4i", 0.2434, 0, 0.3614], ["S", "4i", 0.2606, 0, 0.1352], ["S", "4i", 0.3601, 0, 0.9943], ["S", "4i", 0.391, 0, 0.7559], ["S", "4i", 0.4874, 0, 0.6148]], "relaxed_in": "r²SCAN", "starting_structure": "a calculated one from the Alexandria database"}, "values": {"band_gap_eV": 0.19, "gap_type": null, "least_direct_gap_eV": null}, "ground_state": {"method": "r²SCAN", "program": "dft", "energy_above_hull_meV_per_atom": 14, "band_gap_eV": 0.0, "magnetic_order": "ferrimagnetic", "kind_of_order_is_decided_in_this_method": false}, "notes_on_the_results": {"notes": ["By itself the majority spin has a gap of 0.19 eV, and the minority spin one of 2.27.", "The band edges were sought over the whole zone, but the least direct gap wasn't.", "HSE06's state is the lowest that the DFT code found in a search among other orbitals, spin states and valences, in the ground state's cell and magnetic order.", "It lies 9.5 meV per atom below the state that HSE06 reaches without a search, which has no gap.", "Its electrons have less symmetry than the structure, which wasn't relaxed in that state.", "A distortion would probably widen the gap.", "The search can miss a lower state, and doesn't try orders of the charges or orbitals that need a larger cell.", "The gap is from a k-mesh of 54 points, and changes by under 1% on one of 144.", "The remaining notes are on the crystal's structure and ground state.", "The magnetic order is undecided, since the lowest states are too close to rank with confidence.", "Against the structure on which the magnetic orders were first compared, the lowest one's relaxation strains the crystal by up to 1.9% and shifts atoms by up to 0.09 Å."]}, "run_times": {"this_property": ["HSE06 single point (28 atoms, 54 k-points, spin-polarised): 5.0 min on 16 vCPUs (Intel Xeon).", "HSE06 search for a lower state of the electrons (28 atoms, 54 k-points, spin-polarised): 87 min on 16 vCPUs (Intel Xeon).", "HSE06 single point with a search for the band edges (28 atoms, 54 k-points, spin-polarised): 2.5 min on 16 vCPUs (Intel Xeon).", "HSE06 single point with a search for the band edges, on a denser k-mesh (28 atoms, 144 k-points, spin-polarised): 8.6 min on 16 vCPUs (Intel Xeon).", "Together these used 27 vCPU-hours."]}}